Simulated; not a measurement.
{"formula": "K6Mn3Br14", "space_group": "P3", "property": "magnetic ground state among collinear orders", "method": {"name": "r²SCAN+U+rVV10 (U = 1.7 eV on Mn)", "program": "dft", "known_error": "On oxides and halides with a U in our tests, it told rightly whether a magnet has a net moment or is an antiferromagnet in 158 of 184, missed measured ordered moments by 0.3 μB on average, and gave an order to 10 of 11 that really have none. Its competing phases and elements may have used any of our builds. Put on one zero, their energies agreed within 0.13 meV per atom in nine of ten, but about one magnetic run in fifty ended in another state."}, "notes": ["The moments are spins alone, and a site's is that within a sphere whose radius is about 0.4 of its atom's shortest bond.", "A label such as Mn1 counts that element's sites, in the structure's order.", "In our tests on five chlorides and bromides, the gap in r²SCAN with a U was up to 1.5 eV too narrow."], "caution": "Some of these results are doubtful; see the notes after them.", "values": {"magnetic_order": "ferromagnetic", "kind_of_order_is_decided_in_this_method": false, "net_moment_μB_per_formula_unit": 13.0, "magnetisation_T": 0.2, "site_moments_μB": {"Mn1": 4.39, "Mn2": 4.4, "Mn3": 3.65, "Br5": -0.09, "Br6": -0.09}, "list_of_orders": [{"order": "parallel spins", "energy_meV_per_magnetic_atom": 0}, {"order": "spins opposed in all of the Mn2–Mn3 pairs at 6.62 Å and none of the Mn1–Mn1 pairs at 6.83 Å", "energy_meV_per_magnetic_atom": 1.1}, {"order": "spins opposed in none of the Mn2–Mn3 pairs at 6.62 Å and all of the Mn1–Mn1 pairs at 6.83 Å", "energy_meV_per_magnetic_atom": 1.4}]}, "structure": {"cell": {"a": 11.341, "c": 6.83}, "sites": [["K", "3d", 0.045, 0.4801, 0], ["K", "3d", 0.284, 0.1967, 0.506], ["Mn", "1a", 0, 0, 0.0814], ["Mn", "1b", "1/3", "2/3", 0.5835], ["Mn", "1c", "2/3", "1/3", 0.7248], ["Br", "1a", 0, 0, 0.7178], ["Br", "1b", "1/3", "2/3", 0.2182], ["Br", "3d", 0.0707, 0.2325, 0.2155], ["Br", "3d", 0.1876, 0.7567, 0.7172], ["Br", "3d", 0.4595, 0.253, 0.9365], ["Br", "3d", 0.5335, 0.1266, 0.5168]], "relaxed_in": "r²SCAN+U+rVV10 (U = 1.7 eV on Mn)", "starting_structure": "a calculated one from the Alexandria database"}, "ground_state": {"method": "r²SCAN+U+rVV10", "program": "dft", "energy_above_hull_meV_per_atom": 53}, "notes_on_the_results": {"notes": ["By their coarse meshes of k-points, the list's energies can be several meV off.", "The magnetic order is undecided, since the lowest states are too close to rank with confidence. One of them has a net moment of 3.0 μB per formula unit, and the values are for another.", "This is the lowest state found from 16 collinear starts. The list's distances and energies, per Mn, are from rougher runs with fewer k-points, on the structure relaxed from parallel spins. With the full k-points, and relaxed only where that promised a gain, the best other state lies 1.1 meV per Mn higher. The list leaves out further states, from +1.8 up.", "The Mn ions lie on a symmetry axis and, by a rough count from the net moment, may have their d level partly filled, and no run started from a Jahn–Teller distortion that alternates from ion to ion. So r²SCAN+U+rVV10 could have missed a gap that needs such a distortion, or an order of the orbitals or charges.", "The electrons with a U may settle in several states, and this is the lowest that a search found in this cell."]}}